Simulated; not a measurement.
{"material": "Sc(0001) on TaN-ended Ta₂N(11−21) (ε-Fe₂N structure)", "family": "metal films on ceramics with which they would react", "design": {"metal": "Sc(0001)", "substrate": "Ta2N(11-21):TaN"}, "interface": "Sc(0001) on TaN-ended Ta₂N(11−21) (ε-Fe₂N structure)", "metal_structure": "hcp", "model": "A clean film on a clean face, at 0 K. It is strained to a common cell with at least six of its atoms to a layer, and never to a smaller one or a multiple of that, even where the two lattices match, so it usually meets the face at many different sites. The work of adhesion is the work to part them, or twice the metal's surface energy if that is less. The contact angle follows from it by the Young–Dupré equation.", "method": "r²SCAN+rVV10 with PAW at 450 eV, in the DFT code. The learned potential PET-MAD searched for the face's reconstruction and the film's placing, and DFT relaxed the lowest that it found, with the ceramic's lower half held and the film's outer layers rigid. There is no dipole correction. Each material's crystal and surface energy, and an insulator's band edges, were calculated once beforehand, and aren't among this design's timed runs.", "check_against_measurements": {"summary": "This method failed its check. On 45 pairs that would react, changes in the work of adhesion were 1.3 J/m² from those of liquid drops, mostly read at second hand, where 0.45 was allowed and predicting none gives 0.94. Under half of the large changes had the right sign. The drops' works were divided by 0.78, for temperature. A real drop lies on the products of its reaction, while this film lies on the unreacted crystal. The angle was not scored, and the height and any barrier are unchecked.", "properties": {}}, "warnings": ["This face's ending names its highest atoms, or an ionic crystal's highest cation, which needn't make up its whole outer plane.", "To fit the cell, the film is strained by over 7% in one direction, far more than a thick film would hold. The work to part is that strained film's, while the metal's surface energy, which sets the contact angle and caps the work of adhesion, is the unstrained one."], "work_of_adhesion_J_per_m2": 3.0, "work_to_part_J_per_m2": 3.78, "work_to_part_before_sides_relax_J_per_m2": 4.27, "work_to_part_by_PET_MAD_J_per_m2": 3.51, "given_back_as_sides_relax_J_per_m2": {"film": 0.3, "ceramic": 0.19}, "contact_angle_degrees": 0, "metal_surface_energy_J_per_m2": 1.5, "ceramic_surface_energy_mean_of_both_faces_J_per_m2": 2.89, "first_layer_above_highest_ceramic_atom_angstrom": 2.25, "first_layer_to_nearest_ceramic_atom": {"Sc–Ta": {"least_angstrom": 2.85, "mean_angstrom": 2.93, "film_atoms": 11, "film_atoms_near_the_least": 11, "near_means_within_angstrom": 0.35}, "Sc–N": {"least_angstrom": 2.21, "mean_angstrom": 3.23, "film_atoms": 11, "film_atoms_near_the_least": 4, "near_means_within_angstrom": 0.35}}, "in_the_top_angstrom_of_a_cell_of_the_bare_face": "2 N and 6 Ta", "area_angstrom2": 102.1, "film_principal_strains": [0.0483, -0.0716], "angle_as_laid_between_film_shortest_in_plane_bond_and_face_shortest_repeat_degrees": 11.5, "k_mesh": [3, 2, 1], "crystals": ["Ta₂N is indexed in P-31m, with a = 5.279 Å, c = 4.921 Å, as DFT relaxed it. It started from the Materials Project's entry mp-1079438, which PET-MAD relaxed first."], "structure_relaxed_by_PET_MAD": {"cell_angstrom": [[5.792, 7.075, 0.0], [-8.641, 7.075, 0.0], [0.0, 0.0, 29.337]], "elements": ["Ta", "Ta", "Ta", "Ta", "Ta", "Ta", "N", "N", "Ta", "Ta", "Ta", "Ta", "Ta", "Ta", "N", "N", "N", "N", "Ta", "Ta", "Ta", "Ta", "Ta", "Ta", "N", "N", "Ta", "Ta", "Ta", "Ta", "Ta", "Ta", "N", "N", "N", "N", "Ta", "Ta", "Ta", "Ta", "Ta", "Ta", "N", "N", "Ta", "Ta", "Ta", "Ta", "Ta", "Ta", "N", "N", "N", "N", "Ta", "Ta", "Ta", "Ta", "Ta", "Ta", "N", "N", "Ta", "Ta", "Ta", "Ta", "Ta", "Ta", "N", "N", "N", "N", "Sc", "Sc", "Sc", "Sc", "Sc", "Sc", "Sc", "Sc", "Sc", "Sc", "Sc", "Sc", "Sc", "Sc", "Sc", "Sc", "Sc", "Sc", "Sc", "Sc", "Sc", "Sc", "Sc", "Sc", "Sc", "Sc", "Sc", "Sc", "Sc", "Sc", "Sc", "Sc", "Sc", "Sc", "Sc", "Sc", "Sc", "Sc", "Sc", "Sc", "Sc", "Sc", "Sc", "Sc"], "positions_angstrom": [[-3.509, 3.132, 13.519], [-4.948, 10.165, 13.457], [0.572, 7.667, 13.57], [-6.658, 7.628, 13.597], [-1.573, 5.432, 13.516], [-2.976, 12.536, 13.538], [-0.868, 12.57, 13.444], [0.507, 5.536, 13.456], [-0.806, 10.406, 13.282], [0.664, 3.395, 13.278], [-4.556, 5.7, 13.277], [2.611, 5.659, 13.299], [-1.439, 1.001, 13.395], [-2.818, 8.128, 13.36], [-1.439, 3.267, 13.452], [-2.897, 10.389, 13.467], [0.753, 9.303, 12.268], [-6.479, 9.284, 12.266], [-1.058, 12.706, 11.286], [0.353, 5.669, 11.293], [-1.55, 3.302, 11.253], [-3.011, 10.39, 11.248], [2.267, 8.067, 11.25], [-4.956, 8.047, 11.25], [4.365, 8.24, 11.17], [-2.858, 8.252, 11.145], [-2.656, 6.124, 10.929], [4.545, 6.114, 10.939], [-0.767, 8.468, 10.97], [0.662, 1.349, 10.993], [1.188, 10.825, 10.869], [2.578, 3.744, 10.861], [0.762, 7.276, 9.932], [-6.456, 7.268, 9.934], [-1.165, 4.911, 9.924], [-2.595, 11.988, 9.924], [-1.609, 1.317, 8.951], [-3.033, 8.392, 8.951], [-4.964, 6.033, 8.95], [2.253, 6.033, 8.95], [-1.102, 10.75, 8.95], [0.323, 3.676, 8.95], [1.012, 10.988, 8.749], [2.437, 3.913, 8.749], [1.205, 8.873, 8.577], [-6.012, 8.873, 8.577], [-2.651, 4.19, 8.512], [-4.076, 11.264, 8.512], [-7.961, 6.535, 8.568], [-0.744, 6.535, 8.568], [-0.984, 2.823, 5.509], [-2.408, 9.898, 5.509], [2.747, 7.588, 7.636], [-4.47, 7.588, 7.636], [-4.964, 4.109, 6.603], [2.252, 4.109, 6.603], [-1.09, 8.774, 6.528], [0.334, 1.699, 6.528], [-3.001, 6.408, 6.634], [4.216, 6.408, 6.634], [-8.105, 6.657, 6.272], [-0.888, 6.657, 6.272], [-2.051, 11.605, 6.443], [-0.627, 4.531, 6.443], [-5.987, 6.898, 6.319], [1.23, 6.898, 6.319], [-2.623, 2.221, 6.433], [-4.047, 9.295, 6.433], [-4.52, 5.732, 5.5], [2.696, 5.732, 5.5], [1.003, 9.068, 6.25], [-6.213, 9.068, 6.25], [1.108, 14.912, 15.82], [-0.428, 12.075, 15.675], [4.612, 15.309, 15.855], [-0.664, 17.346, 15.977], [-2.376, 14.638, 16.037], [2.695, 17.594, 15.759], [-2.325, 19.811, 15.766], [-4.043, 17.144, 15.672], [0.873, 20.271, 15.87], [-5.898, 19.49, 15.972], [-6.764, 15.842, 15.988], [1.295, 16.658, 18.621], [-0.039, 13.488, 18.564], [4.491, 17.226, 18.568], [-0.53, 19.233, 18.625], [-1.846, 16.081, 18.73], [-3.116, 12.671, 18.558], [-2.344, 21.728, 18.653], [-3.729, 18.583, 18.556], [-4.905, 15.326, 18.517], [3.109, 14.113, 18.643], [-6.88, 17.93, 18.583], [1.355, 14.742, 21.245], [0.034, 11.526, 21.245], [4.506, 15.385, 21.245], [-0.475, 17.314, 21.245], [-1.796, 14.098, 21.245], [2.675, 17.958, 21.245], [-2.306, 19.887, 21.245], [-3.626, 16.671, 21.245], [0.845, 20.53, 21.245], [-5.456, 19.244, 21.245], [-6.777, 16.028, 21.245], [1.185, 16.671, 23.837], [-0.136, 13.455, 23.837], [4.336, 17.314, 23.837], [-0.645, 19.244, 23.837], [-1.966, 16.028, 23.837], [-3.287, 12.812, 23.837], [-2.475, 21.816, 23.837], [-3.796, 18.601, 23.837], [-5.117, 15.385, 23.837], [3.015, 14.098, 23.837], [-6.947, 17.957, 23.837]]}, "structure_relaxed_by_DFT": {"cell_angstrom": [[5.792, 7.075, 0.0], [-8.641, 7.075, 0.0], [0.0, 0.0, 29.337]], "elements": ["Ta", "Ta", "Ta", "Ta", "Ta", "Ta", "N", "N", "Ta", "Ta", "Ta", "Ta", "Ta", "Ta", "N", "N", "N", "N", "Ta", "Ta", "Ta", "Ta", "Ta", "Ta", "N", "N", "Ta", "Ta", "Ta", "Ta", "Ta", "Ta", "N", "N", "N", "N", "Ta", "Ta", "Ta", "Ta", "Ta", "Ta", "N", "N", "Ta", "Ta", "Ta", "Ta", "Ta", "Ta", "N", "N", "N", "N", "Ta", "Ta", "Ta", "Ta", "Ta", "Ta", "N", "N", "Ta", "Ta", "Ta", "Ta", "Ta", "Ta", "N", "N", "N", "N", "Sc", "Sc", "Sc", "Sc", "Sc", "Sc", "Sc", "Sc", "Sc", "Sc", "Sc", "Sc", "Sc", "Sc", "Sc", "Sc", "Sc", "Sc", "Sc", "Sc", "Sc", "Sc", "Sc", "Sc", "Sc", "Sc", "Sc", "Sc", "Sc", "Sc", "Sc", "Sc", "Sc", "Sc", "Sc", "Sc", "Sc", "Sc", "Sc", "Sc", "Sc", "Sc", "Sc", "Sc"], "positions_angstrom": [[-3.58, 3.111, 13.523], [-5.009, 10.163, 13.436], [0.319, 7.637, 13.502], [-6.887, 7.619, 13.563], [-1.639, 5.36, 13.456], [-3.052, 12.46, 13.493], [-0.939, 12.578, 13.448], [0.452, 5.523, 13.457], [-0.825, 10.418, 13.242], [0.638, 3.391, 13.248], [-4.602, 5.727, 13.206], [2.568, 5.717, 13.256], [-1.316, 0.968, 13.322], [-2.704, 8.104, 13.315], [-1.476, 3.175, 13.457], [-2.924, 10.304, 13.449], [0.739, 9.264, 12.25], [-6.511, 9.25, 12.242], [-1.077, 12.696, 11.266], [0.356, 5.642, 11.265], [-1.61, 3.309, 11.25], [-3.048, 10.387, 11.241], [2.251, 8.027, 11.275], [-4.978, 8.017, 11.291], [4.352, 8.251, 11.165], [-2.868, 8.264, 11.151], [-2.658, 6.134, 10.884], [4.538, 6.11, 10.903], [-0.764, 8.499, 10.918], [0.652, 1.387, 10.935], [1.242, 10.81, 10.881], [2.636, 3.726, 10.86], [0.749, 7.283, 9.934], [-6.468, 7.276, 9.939], [-1.151, 4.925, 9.913], [-2.58, 11.998, 9.911], [-1.609, 1.317, 8.951], [-3.033, 8.392, 8.951], [-4.964, 6.033, 8.95], [2.253, 6.033, 8.95], [-1.102, 10.75, 8.95], [0.323, 3.676, 8.95], [1.012, 10.988, 8.749], [2.437, 3.913, 8.749], [1.205, 8.873, 8.577], [-6.012, 8.873, 8.577], [-2.651, 4.19, 8.512], [-4.076, 11.264, 8.512], [-7.961, 6.535, 8.568], [-0.744, 6.535, 8.568], [-0.984, 2.823, 5.509], [-2.408, 9.898, 5.509], [2.747, 7.588, 7.636], [-4.47, 7.588, 7.636], [-4.964, 4.109, 6.603], [2.252, 4.109, 6.603], [-1.09, 8.774, 6.528], [0.334, 1.699, 6.528], [-3.001, 6.408, 6.634], [4.216, 6.408, 6.634], [-8.105, 6.657, 6.272], [-0.888, 6.657, 6.272], [-2.051, 11.605, 6.443], [-0.627, 4.531, 6.443], [-5.987, 6.898, 6.319], [1.23, 6.898, 6.319], [-2.623, 2.221, 6.433], [-4.047, 9.295, 6.433], [-4.52, 5.732, 5.5], [2.696, 5.732, 5.5], [1.003, 9.068, 6.25], [-6.213, 9.068, 6.25], [1.066, 14.868, 15.687], [-0.523, 12.103, 15.631], [4.627, 15.346, 15.904], [-0.704, 17.307, 15.94], [-2.388, 14.617, 16.114], [2.655, 17.501, 15.698], [-2.352, 19.777, 15.7], [-4.088, 17.122, 15.649], [0.93, 20.177, 15.831], [-5.979, 19.48, 15.889], [-6.72, 15.606, 15.902], [1.404, 16.622, 18.557], [0.076, 13.485, 18.512], [4.618, 17.213, 18.534], [-0.411, 19.225, 18.574], [-1.734, 16.091, 18.728], [-2.984, 12.578, 18.475], [-2.247, 21.688, 18.614], [-3.648, 18.542, 18.488], [-4.773, 15.257, 18.451], [3.199, 14.064, 18.587], [-6.768, 17.849, 18.476], [1.372, 14.73, 21.19], [0.052, 11.515, 21.19], [4.523, 15.374, 21.19], [-0.458, 17.303, 21.19], [-1.778, 14.087, 21.19], [2.693, 17.946, 21.19], [-2.288, 19.876, 21.19], [-3.609, 16.66, 21.19], [0.863, 20.519, 21.19], [-5.439, 19.232, 21.19], [-6.759, 16.017, 21.19], [1.202, 16.66, 23.782], [-0.118, 13.444, 23.782], [4.353, 17.303, 23.782], [-0.628, 19.232, 23.782], [-1.948, 16.017, 23.782], [-3.269, 12.801, 23.782], [-2.458, 21.805, 23.782], [-3.778, 18.589, 23.782], [-5.099, 15.374, 23.782], [3.033, 14.087, 23.782], [-6.929, 17.946, 23.782]]}, "work_of_adhesion_is_capped": "The calculated work to part is larger than the metal's own work of cohesion, so the work of adhesion is the latter. The work to part is the interface's, and a margin of under about 0.1 J/m² doesn't settle which would break first.", "notes_on_the_results": {"warnings": ["By PET-MAD's energies of known phases, these two would react, by 0.33 eV an atom. This is their contact before any new phase has grown."]}, "run_times": ["search of a film's placings with PET-MAD (116 atoms): 67 s on 16 vCPUs (Intel Xeon).", "r²SCAN+rVV10 relaxation of a slab, 5 runs (44 to 116 atoms): 72 to 416 s each on 16 vCPUs (AMD EPYC, Intel Xeon)."]}